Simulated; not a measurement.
{"formula": "Na2Zn2O3", "space_group": "P4_32_12", "property": "band gap under pressure", "method": {"name": "r²SCAN, from cells of slightly less and more volume with the shape and atoms relaxed, at 0 K", "program": "dft", "known_error": "In our tests of r²SCAN on nine mostly stiff crystals without moments, the gap's dE/d ln V was on average 1.0 eV from the measured one and its dE/dP 7 meV per GPa, though a soft crystal's error per GPa can be many times that."}, "notes": ["The remaining notes are on the crystal's structure and ground state.", "The gap of an oxide of Zn, Cd, In or tetravalent Sn in r²SCAN is often half the real one."], "structure": {"cell": {"a": 6.16, "c": 9.347}, "sites": [["Na", "8b", 0.0332, 0.2442, 0.3544], ["Zn", "8b", 0.0438, 0.2453, 0.8858], ["O", "4a", 0.6769, 0.6769, 0], ["O", "8b", 0.0122, 0.7419, 0.594]], "relaxed_in": "r²SCAN", "starting_structure": "a calculated one from the Materials Project"}, "values": {"gap_slope_with_pressure_meV_per_GPa": 23.2, "gap_slope_with_log_volume_eV": -2.02, "least_direct_gap_slope_with_log_volume_eV": -2.03, "hydrostatic_bulk_modulus_GPa": 86.9}, "ground_state": {"method": "r²SCAN", "program": "dft", "energy_above_hull_meV_per_atom": 0, "band_gap_eV": 1.8, "magnetic_order": "none"}, "notes_on_the_results": {"notes": ["With 2% less and more volume (steps of 0.02 in ln V), and the shape and atoms relaxed, the pressure changes by +1.83 and −1.65 GPa, which is a bulk modulus of 86.9 GPa. Each 1% of volume changes a by 0.31% and c by 0.37%.", "The r²SCAN gap changes by +40 meV when squeezed and by −41 meV when stretched, so dE/d ln V is −2.02 eV and dE/dP is 23.2 meV per GPa.", "The gap stays direct, so the least direct gap has nearly the same slope."]}, "run_times": {"this_property": ["r²SCAN relaxation in a fixed cell, 5 runs (28 atoms, 100 k-points): from 16 s (1 step) to 25 s (4 steps) on 16 vCPUs (AMD EPYC), summing to 1.7 min.", "r²SCAN single point with band energies (28 atoms, 36 k-points, bands at 16 k-points): 19 s on 4 vCPUs (AMD EPYC).", "r²SCAN single point with band energies, 2 runs (28 atoms, 36 k-points, bands at 47 k-points): 12 s each on 16 vCPUs (AMD EPYC).", "Together these used 34 vCPU-minutes."]}}